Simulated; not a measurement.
{"formula": "Y5Rh2Sb", "space_group": "I4/mcm", "property": "plasma frequency and Fermi velocity", "method": {"name": "r²SCAN", "program": "The DFT code and BoltzTraP2 26.3.1", "known_error": "In our tests on 28 metals, its plasma frequencies missed the measured ones by 13% in the median and were mostly too high, most of all in the magnets Fe and FeSn, at 1.7 and 2.6 times the measured."}, "notes": ["BoltzTraP2 interpolated the bands from 905 irreducible k-points. The sums over the Fermi surface are at 300 K, without spin–orbit coupling. The plasma frequency is Drude's, unscreened. All electrons are taken to have one mean free path λ, which isn't calculated. Correlations that make electrons heavier are left out."], "structure": {"cell": {"a": 7.748, "c": 13.439}, "sites": [["Y", "4c", 0, 0, 0], ["Y", "16l", 0.1567, 0.6567, 0.1366], ["Rh", "8h", 0.3602, 0.8602, 0], ["Sb", "4a", 0, 0, 0.25]], "relaxed_in": "r²SCAN", "starting_structure": "a calculated one from the Alexandria database"}, "values": {"plasma_frequency_eV": 2.25, "rms_fermi_velocity_1e5_m_per_s": 2.42, "resistivity_times_mean_free_path_1e-16_ohm_m2": 25.4, "lowest_plasma_frequency_eV": 2.19, "highest_plasma_frequency_eV": 2.34, "resistivity_times_mean_free_path_along_best_axis_1e-16_ohm_m2": 24.3, "resistivity_times_mean_free_path_along_worst_axis_1e-16_ohm_m2": 26.0}, "ground_state": {"method": "r²SCAN", "program": "dft", "energy_above_hull_meV_per_atom": 29, "magnetic_order": "none"}, "notes_on_the_results": {"notes": ["The plasma frequency is 2.19 eV in the ab plane and 2.34 along c, with a root mean square of 2.25. On their own k-mesh, these sums have 0.83 states per eV and atom at the Fermi level.", "The resistivity times λ is 26.0 × 10⁻¹⁶ Ω m² in the ab plane and 24.3 along c, with a harmonic mean of 25.4."]}, "run_times": {"this_property": ["r²SCAN single point with band energies, 9 runs (16 atoms, 5×5×5 k-mesh): from 11 s (bands at 27 k-points) to 60 s (bands at 905 k-points) on 16 vCPUs (AMD EPYC), summing to 4.6 min.", "BoltzTraP2, band interpolation and Boltzmann transport, 5 runs (16 atoms, 8 bands): from 2 s (148 irreducible k-points) to 12 s (905 irreducible k-points) on 4 vCPUs (AMD EPYC), summing to 27 s.", "Together these used 75 vCPU-minutes."]}}